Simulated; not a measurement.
{"formula": "Ca2CoCuN", "space_group": "P4/mmm", "property": "plasma frequency and Fermi velocity", "method": {"name": "r²SCAN", "program": "The DFT code and BoltzTraP2 26.3.1", "known_error": "In our tests on 28 metals, its plasma frequencies missed the measured ones by 13% in the median and were mostly too high, most of all in the magnets Fe and FeSn, at 1.7 and 2.6 times the measured."}, "notes": ["BoltzTraP2 interpolated the bands from 280 irreducible k-points. The sums over the Fermi surface are at 300 K, without spin–orbit coupling. The plasma frequency is Drude's, unscreened. All electrons are taken to have one mean free path λ, which isn't calculated. Correlations that make electrons heavier are left out.", "These are the figures of the magnetic order that is given, and can change much with that order.", "The remaining notes are on the crystal's structure and ground state.", "r²SCAN can give a metal moments that are too large, or that the real one lacks, and can choose the wrong order.", "r²SCAN puts the magnetic metals Cr, Fe and Co too low in energy beside many of their compounds, so this crystal's energy above the hull may be too high."], "values": {"plasma_frequency_eV": 3.29, "rms_fermi_velocity_1e5_m_per_s": 4.2, "resistivity_times_mean_free_path_1e-16_ohm_m2": 20.3, "lowest_plasma_frequency_eV": 3.11, "highest_plasma_frequency_eV": 3.61, "resistivity_times_mean_free_path_along_best_axis_1e-16_ohm_m2": 19.8, "resistivity_times_mean_free_path_along_worst_axis_1e-16_ohm_m2": 20.5}, "structure": {"cell": {"a": 4.977, "c": 3.526}, "sites": [["Ca", "2e", 0, 0.5, 0.5], ["Co", "1a", 0, 0, 0], ["Cu", "1c", 0.5, 0.5, 0], ["N", "1b", 0, 0, 0.5]], "relaxed_in": "r²SCAN", "starting_structure": "a calculated one from the Alexandria database"}, "ground_state": {"method": "r²SCAN", "program": "dft", "energy_above_hull_meV_per_atom": 138, "magnetic_order": "antiferromagnetic"}, "notes_on_the_results": {"notes": ["The plasma frequency is 3.11 eV in the ab plane and 3.61 along c, with a root mean square of 3.29. On their own k-mesh, these sums have 0.41 states per eV and atom at the Fermi level.", "The resistivity times λ is 20.5 × 10⁻¹⁶ Ω m² in the ab plane and 19.8 along c, with a harmonic mean of 20.3."]}, "run_times": {"this_property": ["r²SCAN single point with band energies, 5 runs (10 atoms, 512 k-points, spin-polarised): from 21 s (bands at 54 k-points) to 39 s (bands at 320 k-points) on 16 vCPUs (AMD EPYC), summing to 2.6 min.", "BoltzTraP2, band interpolation and Boltzmann transport, 3 runs (10 atoms, 10 bands): from 5 s (54 irreducible k-points) to 7 s (280 irreducible k-points) on 4 vCPUs (AMD EPYC), summing to 18 s.", "Together these used 43 vCPU-minutes."]}}